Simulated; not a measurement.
{"formula": "Y2Zr2N3", "space_group": "C2/m", "property": "electric field gradients and quadrupole couplings", "method": {"name": "r²SCAN", "program": "dft", "known_error": "In our tests on 74 crystals, 83 quadrupole couplings of various elements lay typically 10% from the measured ones, and within 25% four times in five, though small ones can be far off."}, "notes": ["The gradients are for atoms at rest. Vzz is the tensor's principal value of largest size. A coupling is the size of eQVzz/h, for the isotope's tabulated quadrupole moment Q (Stone, IAEA, INDC(NDS)-0833, 2021). A site's number counts its element's sites in the structure's order."], "caution": "Some of these results are doubtful; see the notes after them.", "values": {"sites": {"Y": {"Vzz_1e21_V_per_m2": -1.2, "asymmetry": 0.35}, "Zr": {"Vzz_1e21_V_per_m2": -8.01, "asymmetry": 0.42, "isotope": "91Zr", "quadrupole_coupling_size_MHz": 34.1, "highest_NQR_line_MHz": 9.9}, "N1": {"Vzz_1e21_V_per_m2": -1.57, "asymmetry": 0.22, "Vzz_axis": "towards a neighbouring Zr", "isotope": "14N", "quadrupole_coupling_size_MHz": 0.775, "highest_NQR_line_MHz": 0.624}, "N2": {"Vzz_1e21_V_per_m2": -0.67, "asymmetry": 0.63, "Vzz_axis": "along its bonds to Y and Zr", "isotope": "14N", "quadrupole_coupling_size_MHz": 0.331, "highest_NQR_line_MHz": 0.3}}}, "structure": {"cell": {"a": 11.471, "b": 3.399, "c": 5.756, "beta": 105.05}, "sites": [["Y", "4i", 0.3799, 0, 0.1436], ["Zr", "4i", 0.1407, 0, 0.3518], ["N", "2a", 0, 0, 0], ["N", "4i", 0.2511, 0, 0.742]], "relaxed_in": "r²SCAN", "starting_structure": "a calculated one from the Alexandria database"}, "ground_state": {"method": "r²SCAN", "program": "dft", "energy_above_hull_meV_per_atom": 42, "magnetic_order": "none"}, "notes_on_the_results": {"notes": ["By Löwdin's projections, N1's p orbital along the axis of Vzz holds 1.44 electrons, and the two across it 1.40 each on average; N2's p orbital along the axis of Vzz holds 1.42 electrons, and the two across it 1.39 each on average. These counts move charge from anions to cations, so they compare only between sites with like neighbours, and to about 0.03 electron. In our tests an imbalance of under 0.2 electron followed the gradient poorly.", "At Y and Zr, a coarser mesh of k-points may change the gradient by up to a quarter, or by 0.04 × 10²¹ V/m² where it is small."]}, "run_times": {"this_property": ["r²SCAN single point with electric field gradients, 2 runs (7 atoms): 10 s (1,760 k-points) and 40 s (3,888 k-points) on 16 vCPUs.", "r²SCAN single point (7 atoms, 972 k-points): 6 s on 16 vCPUs (AMD EPYC).", "Together these used 15 vCPU-minutes."]}}